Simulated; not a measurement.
{"formula": "RbRuOsO6", "space_group": "Imma", "property": "Mössbauer parameters", "of": {"nucleus": "189Os"}, "method": {"name": "r²SCAN", "program": "dft", "known_error": "These runs use the DFT code's usual PAW data, as the ground state did."}, "notes": ["The parameters are for atoms at rest. Velocities are for the γ ray of 36.2 keV. The coupling is eQVzz, for the ground level's tabulated quadrupole moment Q of +860 mb (Stone, IAEA, INDC(NDS)-0833, 2021).", "The hyperfine field rests on the calculated magnetic order, leaves out its orbital and dipolar parts, which can be as large, and isn't given as a value. It has hardly been tested at this nucleus, and may be several times off.", "The isomer shift is against a source of ¹⁸⁹Ir, from the density at the nucleus by a straight line that is fitted to the measured shifts of 5 sites. So few sites, none of them in an alloy, make the known error itself unsure, and three of them are complex ions, which we calculated in salts of our own choice. We haven't compared this nucleus's calculated couplings with measured ones.", "Spin–orbit coupling is left out, which can move the gradients at and beside Os. In our tests it moved some heavy elements' by next to nothing, and Bi's in Bi₂Se₃ by over half.", "The gradients are those of the magnetic state, whose order, uneven filling of the orbitals or slight distortion can give a site a gradient or an asymmetry that the structure's symmetry forbids.", "The gradient at Os depends on how its open d shell is filled, which spin–orbit coupling, left out here, can change. In our tests on four salts of Fe with nearly degenerate d orbitals, the splittings were mostly 1.6 to 3 times too large.", "Where the asymmetry is near 1, the signs and Vzz's axis say little.", "The remaining notes are on the crystal's structure and ground state.", "Without a U, r²SCAN can turn an insulating oxide or halide with moments into a metal.", "The magnetic orders were compared without spin–orbit coupling, which is strong on Ru and Os, and can change which is lowest.", "r²SCAN can give a metal moments that are too large, or that the real one lacks, and can choose the wrong order."], "caution": "The crystal's structure or ground state is in some doubt; see the notes after the results.", "values": {"sites": {"Os": {"isomer_shift_mm_per_s": -1.07, "quadrupole_coupling_mm_per_s": 10.31, "Vzz_1e21_V_per_m2": 14.5, "asymmetry": 1.0, "contact_hyperfine_field_T": null}}}, "structure": {"cell": {"a": 7.092, "b": 7.191, "c": 10.105}, "sites": [["Rb", "4e", 0, 0.25, 0.6238], ["Ru", "4c", 0.25, 0.25, 0.25], ["Os", "4a", 0, 0, 0], ["O", "4e", 0, 0.25, 0.3155], ["O", "4e", 0, 0.25, 0.9356], ["O", "16j", 0.1888, 0.055, 0.1231]], "relaxed_in": "r²SCAN", "starting_structure": "a calculated one from the Alexandria database"}, "ground_state": {"method": "r²SCAN", "program": "dft", "energy_above_hull_meV_per_atom": 26, "magnetic_order": "antiferromagnetic"}, "notes_on_the_results": {"notes": ["At Os the asymmetry is so near 1 that the quadrupole coupling and Vzz have no sign.", "At Os the calculation gives a contact hyperfine field of size 38.8 T.", "By Löwdin's projections in the DFT code, Os's d orbitals hold 5.59 electrons, and dxy + dx²−y² − (dxz + dyz)/2 − dz² is +0.07, with z along the axis of Vzz. These counts move charge from anions to cations, so they compare only between sites with like neighbours, and to about 0.03 electron. A positive imbalance makes Vzz more positive, but uneven p orbitals, which aren't counted, often outweigh it.", "The remaining notes are on the crystal's structure and ground state.", "In its magnetic order, a distortion shifts atoms by up to 0.07 Å, which is averaged out in the structure that is given."]}, "run_times": {"this_property": ["r²SCAN single point with electric field gradients (36 atoms, 200 k-points, spin-polarised): 75 s on 16 vCPUs (Intel Xeon).", "r²SCAN single point with electric field gradients on a coarser k-mesh as a check (36 atoms, 96 k-points, spin-polarised): 77 s on 16 vCPUs (Intel Xeon).", "r²SCAN single point (36 atoms, 192 k-points, spin-polarised): 5.5 min on 16 vCPUs (Intel Xeon).", "Together these used 2.1 vCPU-hours."]}}